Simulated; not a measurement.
{"series": "Interstitial W at the dislocations of Si", "what_changes": "the dislocation", "about": "These values are gathered from the members' own records, and the series may have further members that aren't given here. A pair of members is compared in the methods that have both. The methods disagree on it if two put it in opposite orders, each by more than any stated margin, and it's otherwise too close to tell if one is within that margin. Signs are counted likewise. A percentage is null where the mean size is within the margin. Agreement between methods doesn't show that they're right.", "quantities": [{"quantity": "the binding energy at the best place found, with the Fermi level at mid-gap unless a note says otherwise, in eV (positive for attraction)", "methods_and_checks": ["Plane-wave PAW DFT, on periodic arrays of dislocations 1 to 4 nm apart. r²SCAN relaxed the structures, and the other methods are single points. This kind of calculation missed its small check against measurements. In Si, r²SCAN binds neutral O 44% and neutral B 90% more strongly than measured, and neutral Au 53% more weakly, though measurements average over sites. A weaker check of sites, mostly against images of nitride alloys, passed with 9 of 10: in eight cases in GaN, AlN and diamond (four from one experiment) r²SCAN puts the solute on the observed side of the core, as its size alone would, and in GaN it picks the dislocation that gathers more Al, but not the one that gathers more Mg. Binding energies in other hosts, and the charge levels, are unchecked."], "members": [{"member": "30° Shockley partial", "r²SCAN": 0.11, "HSE06": 0.15, "dielectric-dependent r²SCAN hybrid": 0.12}, {"member": "90° Shockley partial (double period)", "r²SCAN": 0.48, "HSE06": 0.5, "dielectric-dependent r²SCAN hybrid": 0.47}, {"member": "90° Shockley partial (single period)", "r²SCAN": 0.78, "HSE06": 0.87, "dielectric-dependent r²SCAN hybrid": 0.81}, {"member": "Frank partial of interstitial type", "r²SCAN": 1.22, "HSE06": 1.42, "dielectric-dependent r²SCAN hybrid": 1.28}, {"member": "Frank partial of vacancy type"}, {"member": "perfect 60° dislocation (glide set)", "note": "In r²SCAN the clean cell would itself take up charge at that Fermi level, so the neutral line isn't the true reference there.", "r²SCAN": 0.54, "HSE06": 0.65, "dielectric-dependent r²SCAN hybrid": 0.58}, {"member": "perfect screw dislocation (glide set)", "r²SCAN": 0.92, "HSE06": 1.01, "dielectric-dependent r²SCAN hybrid": 0.95}]}]}